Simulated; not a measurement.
{"formula": "NbAl3", "space_group": "I4/mmm", "property": "optical response and colour of a metal", "method": {"name": "r²SCAN", "program": "dft", "known_error": "In our tests on 21 metals, its reflectance near 633 nm missed the measured one by 4 percentage points in the median, but by 19 to 28 in copper, TiN and AuAl₂, and in an earlier test by 38 in VN."}, "notes": ["The spectrum is that of independent particles, without local fields or spin–orbit coupling. The free electrons' damping isn't calculated, but taken as 0.1 eV. The transitions between bands are smeared by 0.1 eV, and their lifetimes, which would smooth peaks and dips, are left out.", "A reflectance is a flat surface's at normal incidence, and the colour is that of its mirror reflection in daylight. They and ε are means over polarisations. The film is free-standing and has that mean ε, and the sunlight is AM1.5G. The sphere is far smaller than the wavelength, and a value for a range is a mean over photon energy.", "The lowest plasmon is taken as the first energy at which ε₁ rises through zero with an ε₂ under 2, or under 5 if that zero is sharp. The strongest peak of energy loss can lie far higher. Over 8 eV ε₁ often grazes zero, so the plasmon can be many eV wide, and another zero could have counted. Its energy hasn't been tested against measurement."], "values": {"unscreened_plasma_energy_of_free_electrons_eV": 1.65, "least_unscreened_plasma_energy_over_polarisations_eV": 1.55, "polarisation_of_plasmon_and_onset": "along c", "lowest_plasmon_eV": 17.97, "interband_onset_eV": null, "reflectance_percent": {"450 nm": 56, "550 nm": 52, "633 nm": 54, "650 nm": 55}, "permittivity_at_633_nm": {"ε1": 18, "ε2": 30}, "interband_ε2": {"0.5 eV": 8.2, "0.75 eV": 11, "1 eV": 12, "1.25 eV": 12, "1.5 eV": 13, "2 eV": 29, "3 eV": 33, "5 eV": 16}, "colour_CIELAB": {"L*": 78, "a*": 2, "b*": -3, "C*": 4}, "sunlight_absorbed_by_an_opaque_piece_percent": 48, "daylight_through_a_10_nm_film_percent": 16, "width_of_hyperbolic_range_eV": 0.0, "absorption_of_a_small_sphere_in_water_um2_per_um3": {"400 to 700 nm": 6.3, "700 to 1350 nm": 1.7}, "mean_interband_ε2_from_800_to_2500_nm": 12}, "structure": {"cell": {"a": 3.834, "c": 8.577}, "sites": [["Nb", "2a", 0, 0, 0], ["Al", "2b", 0, 0, 0.5], ["Al", "4d", 0, 0.5, 0.25]], "relaxed_in": "r²SCAN", "starting_structure": "a calculated one from the Materials Project"}, "ground_state": {"method": "r²SCAN", "program": "dft", "energy_above_hull_meV_per_atom": 0, "magnetic_order": "none"}, "notes_on_the_results": {"notes": ["The free electrons' plasma energy is 1.65 eV (1.5 across c and 1.8 along c). The plasmon is given for light polarised along c, where the crystal conducts best. That polarisation's ε₁ first rises through zero at 0.27 eV, but with an ε₂ of 18 that is too damped to count as a plasmon. The lowest zero that is sharp, or has little loss, is the plasmon at 17.97 eV.", "Up to 8 eV, the mean ε₂ of the transitions between bands has local peaks of 31 at 1.9 eV and 34 at 3.0 eV. For light polarised along c, the ε₂ of the transitions between bands is already over 1 at 0.3 eV, the lowest energy that is looked at, so no onset is given. A clear window, in which it stays under 1 just above the plasmon, is looked for only where the plasmon lies under 5 eV.", "At 633 nm, by axis, ε is 19 + 19i across c and 18 + 53i along c. Depending on the polarisation, it reflects 49% across c and 65% along c, a contrast of 16 points.", "The absorption of a small sphere of it in water has no strong, clear peak between 0.5 and 5 eV, but rises to 33 μm² per μm³ by 5 eV. The sphere's plasmon needs ε₁ near −3.5 and a small ε₂.", "From 4.68 eV to 5.64 eV, ε₁ is negative for one polarisation and positive for another, and that is the widest of several such stretches. But to count as hyperbolic it has to be larger in size than ε₂ in both, and no such range is 0.05 eV wide. Within that stretch it comes nearest at 5.24 eV, where ε is −4.9 + 18i across c and 2.5 + 14i along c."]}, "run_times": {"this_property": ["r²SCAN single point with independent-particle optics (4 atoms, 972 k-points, 25 empty bands): 1.7 min on 4 vCPUs (AMD EPYC)."]}}